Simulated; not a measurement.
{"formula": "SiC", "space_group": "P6_3mc", "property": "point defect", "of": {"defect": "interstitial Mn"}, "method": {"name": "r²SCAN supercell at one k-point, searched from several starting structures in PBEsol, corrected for its size, and set against HSE06's band edges, with the energies of the states that are stable or nearly so from a larger supercell of 184 atoms", "program": "VASP 6.6.1, with our DFT code for the band edges and the permittivity, and pydefect 0.10.1 for the correction", "known_error": "Twenty-nine levels of Ti to Cu, nearly all in tetrahedral semiconductors, were 0.2 eV from measured ones on average, but both in gaps of over 3.5 eV were 0.8 too high; formation energies were 0.5 eV off for Schottky and Frenkel pairs, nearly all in halides, and a like calculation of neutral oxygen vacancies was 0.8 eV off; those tests had no larger supercell."}, "notes": ["Charges from +5 to −3 were calculated, in a supercell of 96 atoms whose images lie 10.1 Å apart. There, at one mean-value k-point, away from Γ, VASP relaxed 62 defect structures with PBEsol, and then, with r²SCAN, the best at each charge that the defect held. A relaxation stops, often at its first step in the second functional, once it is predicted to gain under 4 meV more in the first or 8 meV in the second, and that gain is counted. One that runs out of steps may have up to 50 meV left. The size correction (after Kumagai and Oba) uses a static permittivity of 9.8 to 10.4 by axis.", "The remaining notes are on the crystal's structure and ground state.", "A crystal with this formula and space group has been made, but this one began from another, predicted structure, and needn't have the same arrangement of atoms.", "The gap in r²SCAN is typically 20 to 30% too narrow, by our tests."], "caution": "Some of these results are doubtful; see the notes after them.", "structure": {"cell": {"a": 3.078, "c": 10.076}, "sites": [["Si", "2a", 0, 0, 0], ["Si", "2b", "1/3", "2/3", 0.2501], ["C", "2a", 0, 0, 0.1874], ["C", "2b", "1/3", "2/3", 0.4381]], "relaxed_in": "r²SCAN", "starting_structure": "a calculated one from the Alexandria database"}, "values": {"host_band_gap_eV": 3.14, "stable_charges": [2, 1, 0, -1], "further_charges_may_be_stable": true, "transition_levels": [{"charges": "+2/+1", "above_valence_band_eV": 0.99, "below_conduction_band_eV": 2.15}, {"charges": "+1/0", "above_valence_band_eV": 2.49, "below_conduction_band_eV": 0.65}, {"charges": "0/-1", "above_valence_band_eV": 2.6, "below_conduction_band_eV": 0.54}], "formation_energy_with_fermi_level_at_valence_band_top_eV": {"+4": 3.5, "+3": 2.84, "+2": 2.74, "+1": 3.73, "0": 6.22, "-1": 8.82, "-2": 12.02, "-3": 15.68}, "formation_energy_with_fermi_level_in_mid_gap_eV": 5.3, "growth_for_these_energies": {"favours_the_defect": "most", "chemical_potentials_from_elements_at_0_K_eV": {"Mn": -0.25}, "in_equilibrium_with": ["elemental C", "solid Mn₅Si₃ from the Materials Project"]}, "unpaired_electrons": {"+2": 1, "+1": 0, "0": 3, "-1": 2}, "capture_of_a_carrier": {"charge_before": 2, "captures": "electron", "zero_phonon_line_eV": 2.15, "relaxation_energy_eV": 0.29, "mean_phonon_energy_meV": 93, "huang_rhys_factor": null, "classical_barrier_to_nonradiative_capture_eV": null, "emission_peak_if_radiative_eV": 1.86, "emission_width_at_300_K_eV": 0.4}}, "ground_state": {"method": "r²SCAN", "program": "our DFT code", "energy_above_hull_meV_per_atom": 0, "magnetic_order": "none"}, "notes_on_the_results": {"notes": ["Aligned by the mean electrostatic potential, HSE06's valence-band top lies 0.49 eV below r²SCAN's, and its conduction-band bottom 0.04 eV above r²SCAN's, whose gap is 2.61 eV with the supercell's settings. Unless it is said below, a deep level stays put while those edges move, so its depth changes by that edge's shift.", "With r²SCAN, VASP also relaxed the states that are stable or nearly so in a larger supercell, of 184 atoms whose images lie 13.0 Å apart, and corrected them likewise. That changed their energies by −0.10 eV at +3, −0.06 eV at +2, −0.03 eV at +1, +0.03 eV at 0, +0.02 eV at 0 with the electron trapped, 0.00 eV at −1 and −0.08 eV at −2. The results include those changes, while the structures, the relaxation that follows a capture and any other state's energy are the first cell's. Counting from the valence-band top, the first cell alone gave (+2/+1) at 0.97 eV; (+1/0) at 2.43 eV; (0/−1) at 2.63 eV.", "At a charge of +2, with one unpaired electron and 87% of the atoms' spin on one Mn, it has 6 C at 2.11 to 2.23 Å and 3 Si at 2.13 Å. At a charge of +1, it has 3 Si at 2.09 Å and 6 C at 2.16 to 2.22 Å. At a charge of 0, with three unpaired electrons and 82% of the atoms' spin on one Mn, it has 4 C at 1.93 to 2.05 Å and 6 Si at 2.28 Å. At a charge of −1, with two unpaired electrons and 85% of the atoms' spin on one Mn, it has 4 C at 1.89 to 2.07 Å and 6 Si at 2.21 to 2.28 Å.", "From its element at 0 K, whatever else that would form, it costs 0.25 eV less.", "At a charge of +2 the defect can capture an electron from the conduction-band bottom, which frees 2.15 eV. The atoms then move, by 0.6 amu^½ Å in mass-weighted distance, and give 0.29 eV to phonons, so the emission peaks at 1.86 eV. Of that relaxation, 0.10 eV is the correction for the cell's size, mostly for the ions' polarisation beyond it. The motion and its forces are only those within the cell. By the forces that set off that motion, the phonons' mean energy is 93 meV. That makes the band 0.39 eV wide at half its height in the cold, and 0.40 eV at 300 K. The classical barrier to capture and the Huang–Rhys factor are too sensitive to the small forces that were left on the initial structure to be given. Any error in HSE06's gap passes into these energies. Stiff modes rule the phonons' mean energy, so a Huang–Rhys factor made from it would be a lower bound. This isn't the light of a transition within Mn's own d or f shells, which wasn't calculated. In our tests in GaN, this method's emission peaks were 0.15 to 0.9 eV too low.", "Where Mn has a partly filled d or f shell, its levels are less sure, since r²SCAN misplaces such a shell. At a charge of +4 a state with one unpaired electron lay lowest in PBEsol, but had some of its charge in a band. So the one that was kept, with three unpaired electrons, may be an excited state, and that charge more stable than it seems. At a charge of −2, besides the usual starting structures, one of the structures began with this Mn in the void that it takes at a charge of +1. No such starting structure gave a lower state that holds its charge.", "These numbers aren't settled, and are only for information. With the Fermi level at the valence-band top, the formation energy came out at 5.30 eV at a charge of +5.", "The size correction reaches 3.6 eV in the first supercell, so the energy at a charge of +4 and +3 is less sure. The charge 0 is stable by only 0.06 eV, which is within this method's error, so it may not be stable at all. Only its likeliest places were calculated, so a lower one may have been missed. Only the nearest neighbours are listed, so longer bonds may be left out. HSE06 often makes so wide a gap too narrow, by a few tenths of an eV or, in the widest, by over 2 eV, so levels may lie further from one edge or both than is given, and one just inside the true gap may be missed. The edges' error also passes into the formation energies of charged states, and of those with a shallow or localised carrier."]}, "run_times": {"this_property": ["Our DFT code, r²SCAN single point (8 atoms, 192 k-points): 10 s on 4 vCPUs (Intel Xeon).", "Our DFT code, HSE06 single point with band energies (8 atoms, 192 k-points, bands at 2 k-points): 10 s on 16 vCPUs (Intel Xeon).", "Our DFT code, r²SCAN single point with band energies (8 atoms, 300 k-points, bands at 4 k-points): 7 s on 4 vCPUs (Intel Xeon).", "Our DFT code, r²SCAN DFPT Γ-point phonons, permittivity and Born charges with their ground state (8 atoms, 192 k-points, further k-points of its own for the field's response): 13 s on 16 vCPUs (Intel Xeon).", "pydefect, finite-size charge corrections, 84 runs: 2 to 4 s each on 4 vCPUs, summing to 3.0 min.", "Its runs, timed or not, include those on the perfect crystal, and any on an element, but not those behind its hull of competing phases."]}}